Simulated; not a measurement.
{"conductor": "Ir (fcc)", "boundary": "Σ9 (110) twist boundary", "disorientation_deg": 38.9, "series": ["The resistance of grain boundaries in Ir (fcc): twist on (110)", "The resistance of the Σ9 (110) twist boundary in cubic conductors"], "method": "Landauer transmission at zero bias between two semi-infinite perfect crystals, from plane-wave PAW DFT in our DFT code, in r²SCAN, PBEsol, LAK (the meta-GGA of Lebeda, Aschebrock and Kümmel) and PBEsol+SOC (with spin–orbit coupling), all on one structure. The junction's potential comes from a slab of 319 atoms, with about 15 Å or more of each crystal, k-points that span 38 Å or more, a Gaussian smearing of 0.1 eV and no search for lower electronic states. Each crystal's potential comes from a bulk run of its own. The plane waves fade out smoothly around 570 eV in r²SCAN, 330 eV in PBEsol, 570 eV in LAK and 330 eV in PBEsol+SOC. The conductance per area, G, is averaged over the electrons' energies at 300 K, with the atoms at rest, and is summed over 172 inequivalent k-points in r²SCAN, which the program refined. With G₁ and G₂ the perfect crystals' ballistic conductances, the specific resistance is 1/G − (1/G₁ + 1/G₂)/2, a formula that takes the arriving electrons' directions to be randomised. 1 fΩ m² is 10⁻¹⁵ Ω m². In r²SCAN, PBEsol, LAK and PBEsol+SOC we left out the program's second self-consistent run, at 300 K and on refined k-points.", "structure_found_by": "The clean boundary is flat, ordered and at 0 K. 5,747 trials on interatomic potentials, ranked by the learned potential PET-MAD, proposed its forms. r²SCAN relaxed the best in a periodic bicrystal, whose boundaries are about 13 Å apart, and this is the lowest that ended soundly, or the simplest that ties with it. It was then set between two perfect crystals at r²SCAN's lattice, which were held at the offset of that bicrystal's grains, and r²SCAN relaxed the 19 Å between them again, in a slab with about 7 Å or more of each.", "tests": "On 15 ordered grain boundaries in 11 conductors, 25 Å of each crystal in the slab changed the resistance by at most 0.5%. Relaxing a region about 10 Å thicker around each of those boundaries changed its resistance by at most 2%. As a second code, SIESTA with TBtrans repeated 200 of our smaller ordered boundaries in PBEsol, on the same structures and by the same formula. Of those, 95 had a guest, and 183 were drawn at random. It gave no result on 2 more. Our DFT code's whole resistance differed from SIESTA's by a median 1.3%, and by at most 20%.", "lab_check": "This method missed its lab check. As a share of what measured polycrystals show for each boundary crossed, which is itself uncertain by up to twofold, the median resistance of clean coincidence boundaries was about 90% in Al, 20% in Cu and 20% in Ni. Against less certain measurements it was about 50% in Au and 80% in Mo. Aluminium's coherent twin resisted 9 times as much as in its one measurement, in each of two programs. Earlier studies by this method missed too, as real boundaries in bulk metals resisted more than the calculated ones.", "doubts": ["Some of these results are doubtful; see the notes after them."], "results": {"r²SCAN": {"specific_resistance_fOhm_m2": 0.548, "conductance_per_fOhm_m2": 0.9563, "perfect_crystal's_ballistic_conductance_per_fOhm_m2": 2.01, "percent_of_channels_reflected": 52.4, "percent_that_must_reflect_for_want_of_a_channel_at_the_same_wavevector_of_this_cell": 3.0, "program's_estimate_of_the_k_sum's_error_in_the_conductance_percent": 0.6}, "PBEsol": {"specific_resistance_fOhm_m2": 0.539, "conductance_per_fOhm_m2": 0.97, "perfect_crystal's_ballistic_conductance_per_fOhm_m2": 2.03, "percent_of_channels_reflected": 52.2, "percent_that_must_reflect_for_want_of_a_channel_at_the_same_wavevector_of_this_cell": 3.0, "program's_estimate_of_the_k_sum's_error_in_the_conductance_percent": 0.7}, "LAK": {"specific_resistance_fOhm_m2": 0.568, "conductance_per_fOhm_m2": 0.9321, "perfect_crystal's_ballistic_conductance_per_fOhm_m2": 1.98, "percent_of_channels_reflected": 52.9, "percent_that_must_reflect_for_want_of_a_channel_at_the_same_wavevector_of_this_cell": 3.0, "program's_estimate_of_the_k_sum's_error_in_the_conductance_percent": 0.6}, "PBEsol+SOC": {"specific_resistance_fOhm_m2": 0.591, "conductance_per_fOhm_m2": 0.9001, "perfect_crystal's_ballistic_conductance_per_fOhm_m2": 1.92, "percent_of_channels_reflected": 53.2, "percent_that_must_reflect_for_want_of_a_channel_at_the_same_wavevector_of_this_cell": 3.0, "program's_estimate_of_the_k_sum's_error_in_the_conductance_percent": 0.6}}, "range_across_methods_as_percent_of_their_mean": 9.4, "resistivity_that_one_such_boundary_across_a_line_every_10_nm_would_add_uOhm_cm": {"r²SCAN": 5.48, "PBEsol": 5.39, "LAK": 5.68, "PBEsol+SOC": 5.91}, "copper_calculated_likewise": {"boundary": "Σ9 (110) twist boundary", "specific_resistance_fOhm_m2": {"r²SCAN": 0.239, "PBEsol": 0.238, "LAK": 0.245}, "this_boundary's_over_that": {"r²SCAN": 2.3, "PBEsol": 2.3, "LAK": 2.3}}, "the_boundary": {"about": "In r²SCAN, for the clean boundary in the periodic bicrystal. A bond joins atoms within 3.28 Å. An atom is disturbed if its neighbours lie, as a root mean square, over a tenth of the shortest bond from their places in either grain.", "lattice_constants_A": [3.845, 3.845, 3.845], "energy_J_m2": 2.028, "excess_volume_A3_per_A2": 0.38, "repeat's_area_A2": 94.1, "the_boundary's_plane_is": "no mirror or glide plane", "disturbed_atoms_per_nm2": 42.5, "net_bonds_missing_per_nm2": 26.6, "shortest_distances_A": {"bicrystal": {"Ir–Ir": 2.45}, "bulk": {"Ir–Ir": 2.72}}}, "its_electrons": {"method": "r²SCAN", "percent_reflected_at_0.15_eV_below_the_Fermi_level_at_it_and_0.15_eV_above": [53, 52, 52], "least_and_most_Bader_charge_e": {"between_the_crystals": {"Ir": [-0.04, 0.04]}, "in_the_lower_crystal": {"Ir": 0.0}}}, "structure": {"repeat_in_the_plane_A": [[8.1564, 0.0, 0.0], [0.0, 11.5349, 0.0]], "lower_crystal": {"fills_the_heights_below_A": 4.572, "vectors_A": [[-0.9063, -2.5633, 0.0], [3.6251, -1.2817, 0.0], [-1.3594, 1.9225, 1.3594]], "atoms_A": [["Ir", 2.492, 9.933, 6.611]]}, "atoms_between_A": [["Ir", 3.852, 8.012, 5.246], ["Ir", 7.476, 6.729, 5.241], ["Ir", 2.944, 5.444, 5.246], ["Ir", 6.572, 4.163, 5.259], ["Ir", 2.042, 2.885, 5.254], ["Ir", 5.665, 1.603, 5.238], ["Ir", 1.135, 0.321, 5.24], ["Ir", 4.757, 10.575, 5.246], ["Ir", 0.227, 9.295, 5.258], ["Ir", 2.495, 9.93, 6.627], ["Ir", 6.114, 8.661, 6.611], ["Ir", 1.581, 7.366, 6.59], ["Ir", 5.217, 6.09, 6.591], ["Ir", 0.681, 4.805, 6.617], ["Ir", 4.306, 3.529, 6.622], ["Ir", 7.935, 2.247, 6.617], ["Ir", 3.402, 0.965, 6.59], ["Ir", 7.027, 11.213, 6.619], ["Ir", 5.666, 1.601, 7.932], ["Ir", 1.133, 0.325, 7.935], ["Ir", 3.85, 8.008, 7.958], ["Ir", 7.472, 6.731, 7.97], ["Ir", 0.228, 9.289, 7.975], ["Ir", 2.952, 5.441, 7.961], ["Ir", 2.049, 2.89, 7.992], ["Ir", 6.578, 4.168, 7.977], ["Ir", 4.751, 10.573, 7.983], ["Ir", 1.593, 7.352, 9.302], ["Ir", 3.403, 0.961, 9.294], ["Ir", 5.199, 6.097, 9.298], ["Ir", 6.106, 8.656, 9.332], ["Ir", 7.953, 2.271, 9.345], ["Ir", 4.302, 3.53, 9.353], ["Ir", 0.681, 4.808, 9.347], ["Ir", 2.498, 9.924, 9.35], ["Ir", 7.02, 11.184, 9.353], ["Ir", 5.675, 1.615, 10.606], ["Ir", 7.459, 6.756, 10.635], ["Ir", 1.15, 0.3, 10.618], ["Ir", 3.843, 8.007, 10.703], ["Ir", 2.949, 5.444, 10.708], ["Ir", 0.221, 9.264, 10.714], ["Ir", 4.825, 10.536, 10.718], ["Ir", 6.6, 4.194, 10.745], ["Ir", 1.973, 2.981, 10.791], ["Ir", 3.405, 0.992, 11.894], ["Ir", 1.524, 7.302, 11.962], ["Ir", 5.238, 6.152, 11.971], ["Ir", 7.858, 2.147, 12.007], ["Ir", 4.298, 3.523, 12.031], ["Ir", 2.546, 9.918, 12.047], ["Ir", 7.148, 11.168, 12.121], ["Ir", 7.674, 5.565, 12.953], ["Ir", 7.191, 8.126, 12.962], ["Ir", 5.213, 9.697, 13.135], ["Ir", 5.466, 1.54, 13.214], ["Ir", 1.391, 0.402, 13.232], ["Ir", 1.135, 3.763, 13.315], ["Ir", 3.592, 7.897, 13.483], ["Ir", 3.122, 5.332, 13.495], ["Ir", 3.082, 2.308, 14.316], ["Ir", 6.646, 3.546, 14.399], ["Ir", 0.229, 9.944, 14.401], ["Ir", 3.789, 11.326, 14.433], ["Ir", 1.168, 7.308, 14.47], ["Ir", 5.615, 6.174, 14.477], ["Ir", 7.487, 0.942, 14.546], ["Ir", 6.061, 10.485, 15.649], ["Ir", 2.53, 9.272, 15.696], ["Ir", 4.313, 4.204, 15.732], ["Ir", 0.753, 2.931, 15.735], ["Ir", 7.041, 8.024, 15.738], ["Ir", 7.932, 5.46, 15.74], ["Ir", 3.392, 6.712, 15.808], ["Ir", 5.236, 1.634, 15.823], ["Ir", 1.606, 0.316, 15.832], ["Ir", 0.235, 9.94, 17.091], ["Ir", 6.586, 3.543, 17.099], ["Ir", 2.951, 2.281, 17.095], ["Ir", 4.771, 8.66, 17.093], ["Ir", 3.883, 11.199, 17.1], ["Ir", 2.04, 4.812, 17.111], ["Ir", 5.682, 6.115, 17.144], ["Ir", 1.132, 7.373, 17.15], ["Ir", 7.491, 0.973, 17.151], ["Ir", 6.14, 10.579, 18.44], ["Ir", 4.32, 4.179, 18.458], ["Ir", 2.51, 9.301, 18.455], ["Ir", 0.683, 2.894, 18.453], ["Ir", 3.406, 6.737, 18.464], ["Ir", 7.939, 5.459, 18.475], ["Ir", 7.042, 8.03, 18.472], ["Ir", 5.224, 1.607, 18.502], ["Ir", 1.6, 0.331, 18.504], ["Ir", 6.585, 3.537, 19.822], ["Ir", 0.241, 9.941, 19.824], ["Ir", 2.046, 4.806, 19.832], ["Ir", 4.773, 8.664, 19.824], ["Ir", 2.961, 2.254, 19.827], ["Ir", 3.869, 11.222, 19.829], ["Ir", 5.673, 6.102, 19.855], ["Ir", 1.152, 7.378, 19.854], ["Ir", 7.494, 0.968, 19.857], ["Ir", 5.227, 1.611, 21.2], ["Ir", 0.69, 2.893, 21.191], ["Ir", 4.318, 4.174, 21.178], ["Ir", 7.943, 5.457, 21.191], ["Ir", 3.411, 6.739, 21.195], ["Ir", 7.035, 8.023, 21.191], ["Ir", 2.507, 9.307, 21.177], ["Ir", 6.135, 10.584, 21.181], ["Ir", 1.599, 0.331, 21.201], ["Ir", 2.96, 2.254, 22.552], ["Ir", 6.582, 3.537, 22.556], ["Ir", 2.053, 4.816, 22.538], ["Ir", 5.676, 6.097, 22.558], ["Ir", 1.148, 7.382, 22.556], ["Ir", 4.772, 8.665, 22.537], ["Ir", 0.242, 9.942, 22.556], ["Ir", 3.867, 11.225, 22.557], ["Ir", 7.491, 0.972, 22.565]], "upper_crystal": {"fills_the_heights_above_A": 23.229, "vectors_A": [[0.9063, -2.5633, 0.0], [3.6251, 1.2817, 0.0], [-2.2657, 0.6408, 1.3594]], "atoms_A": [["Ir", 7.491, 12.507, 19.831]]}}, "notes_on_the_results": {"doubts": ["In the transmission's longer slab r²SCAN leaves a force of 0.11 eV/Å on a relaxed atom."]}, "run_times": ["r²SCAN relaxation between two leads, in our DFT code (211 atoms): 43 s on one H100.", "r²SCAN transmission in our DFT code (319 atoms): 615 s on one H100.", "PBEsol transmission in our DFT code (319 atoms): 433 s on one H100.", "LAK transmission in our DFT code (319 atoms): 777 s on one H100.", "PBEsol+SOC transmission in our DFT code (319 atoms): 4,659 s on one H100."]}